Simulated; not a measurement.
{"formula": "Mn3Al", "space_group": "I4/mmm", "property": "magnetocrystalline anisotropy and orbital moments", "method": {"name": "r²SCAN with spin–orbit coupling, in the projected form, by second variation, summed by tetrahedra", "program": "dft", "known_error": "On 20 ferromagnetic metals in our tests, given their measured structures and orders, it had the measured easy direction for 16 and the anisotropy constant within a factor of two for 10, but another order can reverse its sign. r²SCAN has no unique form for spins that can tilt. On 60 random magnets with small cells, in the DFT code but with smearing, older PAW data and coarser k-meshes, the spin–orbit part in its multicollinear form, which we trust less, differed from the projected form's by a median of 21%, and had the other sign for 6. In the projected form, second variation came within 10% of self-consistent runs for 56 of the 58 of those that had both."}, "notes": ["These values belong to the calculated collinear order, which may well not be the real one, and another order would have others.", "The anisotropy field is 2K/M, the magnetic hardness is √(K/μ₀M²), and the bound on the energy product is for a coercivity as large as that field.", "The anisotropy is for 0 K, and includes the dipolar energy. We haven't tested the orbital moments against measurements.", "The remaining notes are on the crystal's structure and ground state.", "r²SCAN can give a metal moments that are too large, or that the real one lacks, and can choose the wrong order.", "r²SCAN's large moments on Mn made several metals' volumes over 5% too large in our tests."], "caution": "The crystal's structure or ground state is in some doubt; see the notes after the results.", "structure": {"cell": {"a": 3.84, "c": 7.268}, "sites": [["Mn", "2a", 0, 0, 0], ["Mn", "4d", 0, 0.5, 0.25], ["Al", "2b", 0, 0, 0.5]], "relaxed_in": "r²SCAN", "starting_structure": "a calculated one from the Alexandria database"}, "values": {"anisotropy_constant_MJ_per_m3": 1.26, "anisotropy_energy_meV_per_magnetic_atom": 0.14, "easy_axis": "c", "direction_is_clear_of_the_k_point_error": true, "anisotropy_field_T": 7.2, "magnetic_hardness_parameter": 2.87, "bound_on_the_energy_product_kJ_per_m3": 38, "spin_magnetisation_T": 0.44, "orbital_moments_μB": {"spins along c": {"Mn1": 0.012, "Mn2": 0.017}, "spins along a": {"Mn1": 0.009, "Mn2": 0.012}}}, "ground_state": {"method": "r²SCAN", "program": "dft", "energy_above_hull_meV_per_atom": 0, "magnetic_order": "ferrimagnetic"}, "notes_on_the_results": {"notes": ["In the calculated order, spins are opposed in all of the Mn1–Mn2 pairs at 2.64 Å and in none of the Mn2–Mn2 pairs at 2.72 Å. An element's sites are numbered as they come in the structure. The real crystal's pattern can be another.", "Spin–orbit coupling is added to the collinear state by second variation. In r²SCAN the spin moments within atomic spheres are Mn1 −3.61, Mn2 2.90, Al −0.10 μB.", "The easy axis is c. Spins at right angles to it, along a, cost 0.141 meV per magnetic atom more, so K = 1.26 MJ/m³, to within about 0.01 from the k-points and how they are summed.", "In meV per magnetic atom, the energy along a less that along c is made of +0.210 from spin–orbit coupling in second variation with smearing, +0.001 from removing the smearing and −0.070 from the dipolar fields between the atoms (without a sample's shape). Half the change in each element's spin–orbit energy is Mn +0.208, Al +0.001. That splits what two elements cause together equally between them, and would add up to the first part if second order were exact.", "Orbital moments are means over a site's atoms, projected on orthogonalised (Löwdin) atomic orbitals, in second variation, and positive where parallel to the atom's spin.", "The dipolar part is summed over the spin density of the run without spin–orbit coupling. It leaves out each atom's field on itself, taking an atom to be all the points that lie nearest to it. With touching spheres as the atoms, it would be −0.068 meV per magnetic atom, in place of −0.070.", "In its projected form, r²SCAN sees the spin density only along the direction that is being tested, so a tilt of the spins away from that direction has no exchange field.", "The finest k-mesh has 6,912 points. The directions' energies are summed on it by tetrahedra, which have no smearing but converge more slowly with the k-mesh. The density, the spin and orbital moments and the elements' shares have a Gaussian smearing of 0.1 eV. The PAW data and the cutoff, of 528 eV, are the defaults of the DFT code.", "The remaining notes are on the crystal's structure and ground state.", "The crystal's relaxation moved far from the starting structure.", "The crystal's relaxation began in space group Immm with 4 atoms in the primitive cell, and ended within 0.03 Å of the higher symmetry of space group I4/mmm."]}, "run_times": {"this_property": ["r²SCAN single point (4 atoms, 864 k-points, spin-polarised): 18 s on 4 vCPUs (Intel Xeon).", "NumPy and SciPy, dipolar sum over the spin density: 2 s on 4 vCPUs (Intel Xeon).", "r²SCAN single point with force-theorem magnetic anisotropy, continued from the converged state (4 atoms, 864 k-points, 6,912-point k-mesh for the non-self-consistent bands, spin-polarised): 2.3 min on 4 vCPUs (Intel Xeon).", "Together these used 10 vCPU-minutes."]}}